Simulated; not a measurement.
{"formula": "KFe(NO3)(PO4)", "space_group": "P-1", "property": "refractive index and optical absorption", "method": {"name": "r²SCAN+U by independent particles, moved to HSE06's gap, without excitons, local fields, phonons or spin–orbit coupling", "program": "dft", "known_error": "We have no test on magnets, and in our tests on 54 other crystals with direct gaps over 1.2 eV, it missed the refractive index measured below the gap by 3% on average."}, "notes": ["In a magnet one shift for all transitions is crude, and those within an ion's own shell, which colour many such crystals, are missing.", "The onsets share the error of HSE06's gap. In our tests on 44 magnetic insulators of 3d metals, HSE06 missed the measured gap, mostly an edge of absorption, by 0.7 eV on average, and was usually too wide.", "The remaining notes are on the crystal's structure and ground state.", "In our tests on oxides, the gap in r²SCAN with a U missed measured ones by 0.5 eV on average, and was about as often too wide as too narrow.", "r²SCAN+U can choose the wrong magnetic order, or give one to a crystal that really has none."], "values": {"refractive_index_at_long_wavelengths": 1.69, "electronic_permittivity": 2.84, "refractive_index_at_589_nm": 1.72, "refractive_index_at_589_nm_by_polarisation": {"at 11° from b": 1.65, "at 15° from a": 1.74, "nearly perpendicular to the ab plane": 1.77}, "birefringence_at_long_wavelengths": 0.119, "birefringence_at_589_nm": 0.124, "abbe_number": 24, "onset_of_direct_absorption_at_1_per_μm_eV": 4.02, "onset_above_band_gap_eV": 0.07, "onset_of_direct_absorption_at_10_per_μm_eV": 4.38, "direct_absorption_at_589_nm_per_μm": 0, "efficiency_of_an_ideal_solar_cell_0.5_μm_thick_by_direct_absorption_percent": 0.0}, "structure": {"cell": {"a": 5.078, "b": 6.217, "c": 9.527, "alpha": 86.36, "beta": 80.12, "gamma": 88.79}, "sites": [["K", "2i", 0.1065, 0.3128, 0.3043], ["Fe", "2i", 0.2488, 0.2481, 0.8661], ["P", "2i", 0.3131, 0.742, 0.9326], ["N", "2i", 0.4485, 0.247, 0.5921], ["O", "2i", 0.1246, 0.6857, 0.0739], ["O", "2i", 0.1995, 0.2751, 0.6337], ["O", "2i", 0.2081, 0.9395, 0.8532], ["O", "2i", 0.3318, 0.5576, 0.8311], ["O", "2i", 0.4041, 0.2172, 0.0372], ["O", "2i", 0.4097, 0.7821, 0.3115], ["O", "2i", 0.4552, 0.7513, 0.5352]], "relaxed_in": "r²SCAN+U (U = 2.5 eV on Fe)", "starting_structure": "a calculated one from the Open Quantum Materials Database"}, "ground_state": {"method": "r²SCAN+U", "program": "dft", "energy_above_hull_meV_per_atom": 0, "magnetic_order": "antiferromagnetic"}, "notes_on_the_results": {"notes": ["Every transition is moved up by 1.11 eV, which makes the least direct gap 3.96 eV, as in HSE06. That is also its band gap, to within 0.02 eV.", "The transition across r²SCAN+U's least direct gap is forbidden or nearly so: its Kane energy 2|p|²/m is under 0.01 eV. The first transition at that point whose mean Kane energy is 1 eV or more lies 2.81 eV higher.", "Some polarisation reaches 1 per μm at 4.00 eV, and at 4.09 eV all of them do, a spread of 0.09 eV. The first polarisation lies at 44° from b and the last at 22° from c, 75° apart.", "Up to 11 eV, the mean ε₂, smoothed by 0.1 eV, has peaks of 2.0 at 5.3 eV, 4.6 at 6.9 eV and 0.47 at 8.3 eV."]}, "run_times": {"this_property": ["HSE06 single point with band energies (44 atoms, 12 k-points, bands at 8 k-points, spin-polarised): 83 s on 16 vCPUs (Intel Xeon).", "r²SCAN+U single point with independent-particle optics (44 atoms, 72 k-points, 302 bands, k·p interpolation between the k-points, spin-polarised): 2.1 min on 16 vCPUs (AMD EPYC).", "r²SCAN+U single point with independent-particle optics (44 atoms, 72 k-points, 1 k-point for the optics, 88 empty bands, spin-polarised): 3.0 min on 16 vCPUs (Intel Xeon).", "Together these used 1.7 vCPU-hours."]}}